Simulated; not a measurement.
{"material": "amorphous Ga₇₄In₁₆Zn₁₀ oxide", "family": "amorphous oxide semiconductors", "design": {"base": "Ga", "second": "In", "second_percent": 16, "third": "Zn", "third_percent": 10, "fourth": null, "fourth_percent": 0}, "nominal_atomic_percent": {"Ga": 30.2, "In": 6.53, "O": 59.18, "Zn": 4.08}, "method": "One cell of this glass, which learned potentials quenched from the melt and DFT then relaxed. One cell's values scatter about the glass's. Springs kept the hot anions from pairing. So fast a quench leaves more disorder than a real glass has, and the composition may really crystallise or unmix. VASP then calculated the cells in r²SCAN+rVV10 at one k-point, without spin. A cell counts as relaxed if no force is over 0.15 eV/Å. A learned potential proposes how the ions follow a strain or a field, and directions in which it slides are pinned. That can leave one cell's modulus a fifth too high. The moduli are Voigt's averages, an upper bound. Neighbours are counted within 1.32 times the cation's usual distance to its three nearest anions, and their means are over the cations. The mean bond length averages each kind of bond's median. The formation energy is from the elements' crystals and molecules, whose runs had their own cutoff and k-meshes, with no correction. The electrons' responses are plain r²SCAN's. The spectrum is of independent electrons on a finer mesh, with the empty bands raised by HSE06's shift. Tauc's line is fitted where α is 30,000 to 200,000 per cm, and no gap is given where it ends well below the cells' lowest transitions. The index is at 633 nm, from ε∞ in a finite field, with that spectrum's dispersion.", "check_against_measurements": {"summary": "Against measurements on dense films and bulk glasses of oxides and oxynitrides, this method's mean error, and its root-mean-square error in a change, were: density 1% low and 5% (45 cases); Young's modulus 18% low and 21% (29 cases); index 1% high and 3% (34 cases); dielectric constant κ 3% low and 37% (76 cases); Tauc gap 13% low and 23% (31 cases, and 1 with no value). Over amorphous materials of all sorts, they were 1% high and 2% for 50 bond lengths, and 1% high and 13% for 53 coordination numbers. No formation energy or thermal conductivity was compared.", "properties": {"density": {"bar": "met", "least_change_taken_as_resolved": "12%"}, "Young's modulus": {"bar": "missed, with an error in a change of 21% (23% among films), against a bar of 11% and 64% for predicting no change", "least_change_taken_as_resolved": "26%"}, "refractive index": {"bar": "missed, with an error in a change of 4.1% among films, against a bar of 3.5% and 19% for predicting no change", "least_change_taken_as_resolved": "7%"}, "dielectric constant κ": {"bar": "missed, with an error in a change of 37% (45% among films), against a bar of 15% and 90% for predicting no change", "least_change_taken_as_resolved": "57%"}, "mean bond length": {"bar": "missed, with an error in a change of 2.7% among films, against a bar of 2% and 22% for predicting no change", "least_change_taken_as_resolved": "4%"}, "mean coordination number": {"bar": "missed, with an error in a change of 13% (15% among films), against a bar of 10% and 69% for predicting no change", "least_change_taken_as_resolved": "17%"}}}, "atoms_in_the_cell": {"Ga": 30, "In": 6, "O": 58, "Zn": 4}, "density_g_per_cm3": 5.553, "youngs_modulus_gpa": 105.947, "mean_coordination": 4.625, "mean_bond_length_angstrom": 1.938, "formation_energy_ev_per_atom": -1.923, "static_dielectric_constant": 12.237, "refractive_index": 1.947, "bulk_modulus_gpa": 103.873, "shear_modulus_gpa": 39.829, "electronic_dielectric_constant": 3.653, "hse06_gap_between_levels_at_gamma_ev": 2.978, "failures": [], "structure_from_the_learned_potential": {"cubic_cell_side_angstrom": 10.612, "positions_angstrom": {"Ga": [[0.275, 2.055, 4.0], [2.487, 6.37, 1.67], [8.356, 10.277, 1.794], [4.619, 6.184, 10.046], [9.314, 7.535, 6.184], [1.675, 3.944, 5.948], [0.436, 9.158, 0.491], [5.074, 0.695, 2.094], [2.139, 8.555, 6.044], [9.468, 4.916, 4.322], [5.124, 3.354, 0.13], [7.574, 10.403, 7.361], [6.482, 8.999, 9.895], [7.08, 8.242, 3.932], [3.939, 8.685, 3.574], [9.48, 4.592, 7.35], [4.141, 5.536, 4.178], [6.52, 4.562, 5.924], [1.169, 0.948, 6.931], [4.353, 2.417, 7.667], [7.054, 2.715, 8.381], [8.485, 7.419, 1.347], [3.095, 1.071, 4.603], [2.692, 1.156, 10.337], [3.783, 5.865, 7.182], [2.125, 4.039, 9.331], [10.176, 4.85, 0.497], [3.442, 8.824, 0.492], [9.0, 0.122, 4.844], [5.751, 0.368, 5.23]], "In": [[9.847, 1.68, 9.902], [2.375, 3.357, 1.799], [4.015, 9.989, 7.84], [1.11, 7.039, 8.852], [7.516, 5.965, 9.084], [7.981, 2.684, 2.095]], "O": [[0.962, 5.092, 1.693], [2.0, 9.935, 7.233], [5.638, 5.842, 6.962], [4.676, 9.592, 9.838], [10.117, 8.162, 1.82], [6.168, 3.6, 1.63], [0.394, 3.855, 4.496], [7.507, 7.473, 5.536], [4.83, 7.221, 4.281], [8.477, 9.522, 3.518], [4.183, 7.074, 0.969], [0.621, 5.118, 9.559], [3.127, 6.293, 8.856], [3.14, 1.244, 8.582], [4.761, 1.334, 3.809], [3.361, 4.968, 2.665], [8.146, 1.281, 8.452], [3.707, 7.854, 6.774], [10.438, 8.44, 9.531], [6.006, 7.324, 9.349], [5.887, 9.655, 6.917], [2.808, 9.761, 4.666], [2.154, 2.135, 5.864], [7.883, 9.299, 8.783], [3.992, 1.817, 0.978], [0.766, 7.515, 6.73], [1.921, 1.816, 3.178], [9.18, 9.441, 6.416], [8.297, 4.037, 8.645], [3.2, 3.91, 7.781], [1.438, 2.557, 10.442], [2.324, 7.572, 3.145], [8.4, 4.428, 5.797], [3.426, 4.298, 0.079], [7.274, 6.966, 2.638], [7.47, 8.908, 0.856], [8.572, 4.536, 2.83], [5.725, 4.583, 4.305], [9.132, 6.403, 7.687], [4.176, 9.669, 1.996], [5.508, 2.236, 9.274], [9.808, 0.076, 0.709], [9.248, 1.499, 3.331], [8.777, 6.047, 0.198], [9.358, 3.172, 0.559], [0.172, 0.746, 8.412], [0.48, 3.818, 7.305], [6.914, 0.865, 1.72], [6.015, 3.069, 6.883], [0.051, 0.796, 5.363], [1.843, 7.679, 0.366], [5.744, 9.523, 4.081], [2.045, 10.161, 0.254], [2.923, 5.276, 5.597], [4.355, 1.006, 6.311], [5.838, 4.845, 9.811], [7.49, 0.795, 5.702], [9.965, 6.665, 4.608]], "Zn": [[9.885, 9.636, 8.256], [6.635, 5.174, 2.661], [0.455, 7.494, 3.334], [5.701, 7.746, 6.268]]}}, "structure_relaxed_by_dft": {"cubic_cell_side_angstrom": 10.589, "positions_angstrom": {"Ga": [[0.286, 2.04, 4.011], [2.484, 6.349, 1.671], [8.341, 10.262, 1.826], [4.569, 6.145, 10.03], [9.305, 7.503, 6.171], [1.715, 3.955, 5.927], [0.434, 9.15, 0.498], [5.06, 0.711, 2.086], [2.132, 8.518, 6.025], [9.469, 4.906, 4.301], [5.083, 3.346, 0.128], [7.579, 10.354, 7.369], [6.467, 8.985, 9.857], [7.04, 8.204, 3.938], [3.95, 8.669, 3.574], [9.496, 4.555, 7.362], [4.152, 5.53, 4.147], [6.546, 4.545, 5.903], [1.264, 0.984, 6.979], [4.329, 2.414, 7.613], [7.013, 2.692, 8.373], [8.448, 7.422, 1.325], [3.082, 1.058, 4.558], [2.676, 1.159, 10.289], [3.799, 5.867, 7.169], [2.069, 4.03, 9.267], [10.098, 4.853, 0.523], [3.437, 8.806, 0.487], [9.014, 0.116, 4.86], [5.766, 0.397, 5.225]], "In": [[9.796, 1.67, 9.897], [2.32, 3.352, 1.772], [4.007, 9.95, 7.813], [1.07, 7.014, 8.838], [7.461, 5.966, 9.012], [7.956, 2.684, 2.112]], "O": [[0.93, 5.1, 1.711], [1.974, 9.871, 7.259], [5.667, 5.815, 6.976], [4.658, 9.617, 9.814], [10.091, 8.144, 1.811], [6.143, 3.59, 1.621], [0.421, 3.849, 4.491], [7.497, 7.421, 5.536], [4.876, 7.207, 4.254], [8.459, 9.485, 3.539], [4.188, 7.062, 0.985], [0.566, 5.11, 9.548], [3.084, 6.298, 8.824], [3.031, 1.274, 8.497], [4.76, 1.363, 3.803], [3.359, 4.925, 2.646], [8.054, 1.221, 8.548], [3.727, 7.845, 6.751], [10.414, 8.44, 9.507], [5.936, 7.315, 9.319], [5.892, 9.63, 6.917], [2.787, 9.733, 4.657], [2.204, 2.155, 5.83], [7.894, 9.173, 8.738], [3.964, 1.824, 0.961], [0.769, 7.462, 6.708], [1.909, 1.791, 3.139], [9.173, 9.409, 6.392], [8.267, 4.011, 8.623], [3.207, 3.929, 7.741], [1.411, 2.555, 10.415], [2.343, 7.539, 3.164], [8.426, 4.391, 5.788], [3.385, 4.318, 0.05], [7.254, 6.951, 2.625], [7.429, 8.918, 0.861], [8.576, 4.541, 2.794], [5.735, 4.564, 4.286], [9.128, 6.373, 7.681], [4.153, 9.664, 1.994], [5.433, 2.217, 9.236], [9.796, 0.086, 0.734], [9.225, 1.493, 3.344], [8.712, 6.051, 0.164], [9.317, 3.158, 0.576], [0.122, 0.806, 8.357], [0.547, 3.804, 7.326], [6.897, 0.878, 1.732], [6.008, 3.039, 6.84], [0.102, 0.793, 5.386], [1.836, 7.656, 0.369], [5.734, 9.528, 4.078], [2.038, 10.144, 0.244], [2.936, 5.308, 5.568], [4.347, 0.97, 6.31], [5.816, 4.821, 9.769], [7.506, 0.812, 5.724], [9.943, 6.659, 4.582]], "Zn": [[9.936, 9.627, 8.194], [6.614, 5.174, 2.623], [0.466, 7.468, 3.309], [5.733, 7.729, 6.316]]}}, "run_times": ["melt and quench on the learned potential PET-MAD-S 1.6 (with VASP's single points, to correct its pressure), 6 runs (98 to 103 atoms): 3,128 to 4,544 s each on 16 vCPUs (AMD EPYC).", "r²SCAN+rVV10 relaxation in VASP, 6 runs (98 to 103 atoms): 1,105 to 4,622 s each on 16 vCPUs (AMD EPYC).", "r²SCAN response to a field in VASP, 4 runs (98 to 103 atoms): 1,813 to 3,137 s each on 16 vCPUs (AMD EPYC, Intel Xeon).", "r²SCAN+rVV10 force constants in VASP, 4 runs (98 to 103 atoms): 1,413 to 2,549 s each on 16 vCPUs (AMD EPYC, Intel Xeon).", "r²SCAN+rVV10 elastic constants in VASP, 6 runs (98 to 103 atoms): 2,590 to 4,509 s each on 16 vCPUs (AMD EPYC).", "HSE06 levels in VASP, 4 runs (98 to 103 atoms): 380 to 962 s each on 16 vCPUs (AMD EPYC).", "r²SCAN optical spectrum in VASP, 4 runs (98 to 103 atoms): 1,164 to 2,980 s each on 16 vCPUs (AMD EPYC, Intel Xeon)."]}